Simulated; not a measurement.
{"formula": "CuSb2Xe2F16", "space_group": "P2_1/c", "property": "Bader charges", "method": {"name": "r²SCAN+U+rVV10 (U = 3 eV on Cu), with Bader's analysis of the density", "program": "our DFT code", "known_error": "In our tests on over 100 crystals, our DFT code's and VASP's mean charges of an element differed by 0.01 e in the median, and by about 0.3 e at most, in perchlorates, where our DFT code's match a calculation with all the electrons."}, "notes": ["Sites are numbered by element in the order of the structure's list, and are given only where an element's atoms differ by 0.05 e or more.", "A Bader charge is not an oxidation state: in a salt it's usually smaller, and in an alloy it also counts how the atoms share the space.", "Our own script averages the atoms' charges, and gives any maximum of the density on a bond between two like atoms of a non-metal or metalloid to those atoms.", "The values leave out spin–orbit coupling.", "The remaining notes are on the crystal's structure and ground state.", "In our tests on five chlorides and bromides, the gap in r²SCAN with a U was up to 1.5 eV too narrow. We have tested no fluoride, whose gap may be several eV too narrow.", "With spin–orbit coupling a gap in r²SCAN+U+rVV10 is usually too narrow, so it needn't be nearer the real one than the gap without.", "r²SCAN+U+rVV10 can choose the wrong magnetic order, or give one to a crystal that really has none."], "caution": "The crystal's structure or ground state is in some doubt; see the notes after the results.", "structure": {"cell": {"a": 5.454, "b": 14.04, "c": 9.121, "beta": 92.96}, "sites": [["Cu", "2a", 0, 0, 0], ["Sb", "4e", 0.4854, 0.0772, 0.7491], ["Xe", "4e", 0.0023, 0.1669, 0.3439], ["F", "4e", 0.0547, 0.2435, 0.5197], ["F", "4e", 0.0637, 0.5882, 0.3532], ["F", "4e", 0.1768, 0.065, 0.6496], ["F", "4e", 0.2028, 0.5871, 0.638], ["F", "4e", 0.3275, 0.0708, 0.9333], ["F", "4e", 0.3522, 0.587, 0.9266], ["F", "4e", 0.4659, 0.2104, 0.7625], ["F", "4e", 0.4673, 0.0554, 0.2455]], "relaxed_in": "r²SCAN+U+rVV10 (U = 3 eV on Cu)", "starting_structure": "a measured one from the Crystallography Open Database"}, "values": {"mean_charges_e": {"Cu": 1.52, "Sb": 3.4, "Xe": 1.32, "F": -0.68}, "charges_of_unlike_sites_e": {"F1": -0.55, "F2": -0.65, "F3": -0.71, "F4": -0.72, "F5": -0.72, "F6": -0.71, "F7": -0.71, "F8": -0.71}, "mean_basin_volumes_Å3": {"Cu": 8.8, "Sb": 8.2, "Xe": 31.5, "F": 15.3}}, "ground_state": {"method": "r²SCAN+U+rVV10", "program": "our DFT code", "energy_above_hull_meV_per_atom": 1, "magnetic_order": "ferromagnetic", "kind_of_order_is_decided_in_this_method": false}, "notes_on_the_results": {"notes": ["The basins leave out 4% of the cell, where the density is under 0.001 electrons per bohr³.", "The remaining notes are on the crystal's structure and ground state.", "Its volume ends 7% smaller than in the measured structure from which it began. The calculation leaves out thermal and zero-point expansion.", "The magnetic order is undecided, since the lowest states are too close to rank with confidence.", "The ground state's band edges weren't searched for again with spin–orbit coupling, so its gap with that may be too wide."]}, "run_times": {"this_property": ["Our DFT code, r²SCAN+U+rVV10 single point with Bader charges (42 atoms, 60 k-points, spin-polarised): 2.1 min on 16 vCPUs (AMD EPYC)."]}}